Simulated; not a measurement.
{"material": "amorphous As₃₈Ge₂₇Se₃₅", "nominal_atomic_percent": {"As": 38.0, "Ge": 27.0, "Se": 35.0}, "how_its_cells_were_made": "A learned potential (a NEP) cooled 6 melts of about 100 atoms (starting temperature 1200 K) at 0.7 K/ps, under 0.3 GPa, and another, PET-MAD, annealed them. VASP, in r²SCAN+rVV10 without spin, then relaxed each glass's atoms and volume at 0 K. The melts were cooled under a load, which was chosen to bring six trial glasses near their measured densities. So fast a quench leaves more disorder than a real glass has, and the composition may really crystallise or unmix.", "cell": "Number 2 of 6. One cell's values scatter about the glass's.", "atoms_in_the_cell": {"As": 38, "Ge": 27, "Se": 35}, "structure": {"method": "A learned potential's quench, last relaxed in r²SCAN+rVV10 by our DFT code.", "cubic_cell_side_angstrom": 13.967, "positions_angstrom": {"As": [[12.2, 11.98, 10.26], [12.57, 4.39, 11.83], [5.86, 9.39, 4.06], [5.39, 5.64, 7.74], [11.01, 9.05, 7.7], [11.17, 0.24, 4.93], [7.4, 1.84, 12.31], [2.96, 5.67, 8.26], [11.89, 8.93, 3.0], [12.96, 3.08, 9.7], [13.7, 13.07, 6.85], [3.99, 7.89, 4.67], [1.44, 0.97, 11.74], [8.3, 5.46, 11.46], [12.93, 10.69, 4.37], [1.03, 4.55, 12.36], [12.13, 6.29, 10.28], [9.78, 11.03, 7.12], [13.74, 7.38, 3.44], [2.3, 13.7, 4.98], [6.69, 10.41, 6.14], [6.56, 8.81, 11.6], [1.6, 0.71, 7.11], [0.67, 2.44, 13.66], [5.7, 13.19, 3.25], [11.56, 0.65, 11.96], [11.16, 2.12, 13.94], [3.85, 10.94, 9.45], [12.31, 9.55, 9.81], [5.53, 12.35, 10.59], [11.86, 0.65, 7.26], [0.37, 12.24, 9.06], [2.72, 11.38, 5.65], [7.44, 10.84, 10.55], [9.1, 3.54, 12.91], [4.85, 5.67, 5.33], [3.9, 1.28, 12.17], [0.53, 9.81, 8.52]], "Ge": [[5.11, 11.8, 12.97], [8.48, 12.01, 12.43], [11.64, 12.75, 13.67], [13.77, 11.66, 0.79], [2.77, 5.4, 2.06], [9.41, 6.52, 0.77], [3.17, 12.53, 0.35], [4.65, 0.34, 5.15], [10.85, 11.77, 5.02], [10.73, 12.8, 8.48], [6.95, 3.13, 4.76], [3.02, 2.21, 0.27], [13.11, 9.45, 6.49], [9.16, 0.21, 11.5], [12.27, 5.42, 3.08], [10.73, 4.28, 6.51], [4.46, 3.35, 10.88], [1.75, 8.41, 13.52], [9.77, 8.21, 4.27], [4.68, 11.52, 7.16], [0.99, 2.6, 3.81], [4.27, 11.22, 3.68], [7.47, 12.36, 4.75], [4.87, 8.72, 9.85], [9.99, 5.18, 9.71], [3.32, 6.87, 10.39], [8.75, 0.57, 5.09]], "Se": [[2.76, 10.7, 1.83], [0.92, 5.85, 0.5], [0.6, 2.71, 6.29], [8.24, 2.36, 6.63], [6.71, 2.74, 10.18], [13.54, 9.65, 13.42], [9.17, 5.8, 7.61], [2.81, 0.39, 1.79], [12.62, 3.11, 3.09], [4.62, 2.67, 5.04], [1.81, 4.9, 4.13], [10.55, 2.86, 9.48], [8.67, 13.83, 9.2], [11.7, 6.06, 0.82], [4.49, 5.49, 11.97], [6.98, 12.57, 0.23], [7.03, 5.47, 4.39], [4.96, 9.44, 13.28], [10.33, 0.25, 1.2], [1.33, 12.62, 12.69], [9.17, 11.42, 3.32], [8.02, 1.79, 3.13], [6.01, 7.97, 7.89], [13.18, 5.13, 8.4], [1.25, 7.66, 11.19], [5.4, 13.79, 7.35], [10.31, 10.79, 13.18], [2.95, 3.4, 9.04], [4.37, 3.85, 1.27], [8.06, 4.55, 0.84], [10.29, 5.68, 4.35], [0.11, 7.36, 5.84], [9.62, 7.2, 12.4], [4.11, 7.34, 2.3], [8.42, 8.09, 2.13]]}}, "density": {"method": "The volume that VASP's r²SCAN+rVV10 gave after the learned potential's quench.", "known_error": "It was about 4% under the measured density in 32 chalcogenide glasses and films.", "g_per_cm3": 4.61}, "thermal_conductivity": {"method": "Calculated by the harmonic theory of Allen and Feldman, in r²SCAN+rVV10 without spin, by our plane-wave PAW DFT code. That relaxed the cell's atoms again at its volume, to 0.003 eV/Å, and found its force constants by perturbation theory, at 300 eV and Γ. They were interpolated to 4×4×4 wavevectors, with the long-ranged forces of the Born charges. A mode's diffusivity sums its couplings to the others by the heat flux, and we gave that sum's delta function a Gaussian's standard deviation of 0.45 meV, which is four spacings of the lower half of the modes. The modes have Bose–Einstein statistics, and the structure is frozen at every temperature. Anharmonicity, the long free paths of sound waves, any electrons' heat and a film's interfaces are left out.", "known_error": "It usually reads low, and it failed its check on changes. For about 35 chalcogenide glasses and films at room temperature, it gave a median of about 0.75 of the measured value, and 0.6 to 1.15 for eight in ten. Most bulk selenides read about 0.7, as did Ge₂Sb₂Te₅, the best-measured film, while one laboratory's films and two Te-rich glasses mostly read high. It followed the changes among bulk Ge–Ga–Se glasses, but among like tellurides it did worse than assuming none. Other temperatures are unchecked, and many such glasses soften or crystallise below 600 K.", "at_300_k_w_per_m_k": 0.161, "along_x_y_and_z_at_300_k_w_per_m_k": [0.155, 0.173, 0.154], "by_temperature_w_per_m_k": {"100 K": 0.144, "150 K": 0.153, "200 K": 0.158, "250 K": 0.16, "300 K": 0.161, "400 K": 0.162, "500 K": 0.163, "600 K": 0.163}}, "dielectric_response": {"method": "Perturbation theory in r²SCAN+rVV10 by our DFT code, on one shifted k-point, with the ions' part from the harmonic modes at Γ. One soft mode can dominate that part in a cell.", "known_error": "These weren't checked against measurements, and defect levels in a quenched cell's gap can inflate them. In 99 chalcogenide cells the electronic constant was a median 6% above that of a method in VASP, and the static one 9%. In this cell, the program warned that the k-points may be too few for this response.", "electronic_dielectric_constant": 9.57, "static_dielectric_constant": 13.3, "mean_born_charges_e": {"As": 0.02, "Ge": 1.92, "Se": -1.51}}, "run_times": ["r²SCAN+rVV10 relaxation, perturbation theory with a field and Allen–Feldman sums in our DFT code (100 atoms): 1,074 s on 16 vCPUs (AMD EPYC)."]}